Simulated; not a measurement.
{"formula": "C14H19BO4", "space_group": "P2_1", "property": "electric field gradients and quadrupole couplings", "method": {"name": "r²SCAN+rVV10", "program": "dft", "known_error": "In our tests on 74 crystals, 83 quadrupole couplings of various elements lay typically 10% from the measured ones, and within 25% four times in five, though small ones can be far off."}, "notes": ["The gradients are for atoms at rest. Vzz is the tensor's principal value of largest size. A coupling is the size of eQVzz/h, for the isotope's tabulated quadrupole moment Q (Stone, IAEA, INDC(NDS)-0833, 2021). A site's number counts its element's sites in the structure's order.", "Our tests had no ²H. Where water or a CH₃, NH₃ or NH₄ group turns, a measured coupling is an average, and can be far smaller.", "The remaining notes are on the crystal's structure and ground state.", "In a crystal of molecules, the gap in r²SCAN+rVV10 was typically 35 to 45% narrower than by G₀W₀ in our tests."], "caution": "Some of these results are doubtful; see the notes after them.", "structure": {"cell": {"a": 10.224, "b": 6.11, "c": 11.585, "beta": 113}, "sites": [["C", "2a", 0.0164, 0, 0.1835], ["C", "2a", 0.0173, 0.7111, 0.6346], ["C", "2a", 0.0234, 0.2604, 0.823], ["C", "2a", 0.0841, 0.0974, 0.3187], ["C", "2a", 0.108, 0.6349, 0.9033], ["C", "2a", 0.1749, 0.9312, 0.4141], ["C", "2a", 0.3434, 0.2874, 0.1843], ["C", "2a", 0.3964, 0.546, 0.5661], ["C", "2a", 0.3948, 0.2565, 0.6984], ["C", "2a", 0.4035, 0.176, 0.1115], ["C", "2a", 0.4078, 0.4804, 0.244], ["C", "2a", 0.4079, 0.9405, 0.8356], ["C", "2a", 0.4686, 0.0577, 0.7656], ["C", "2a", 0.4729, 0.7515, 0.8983], ["H", "2a", 0.0424, 0.2718, 0.4603], ["H", "2a", 0.0685, 0.6574, 0.227], ["H", "2a", 0.0694, 0.2081, 0.9208], ["H", "2a", 0.0696, 0.8498, 0.6938], ["H", "2a", 0.0815, 0.8085, 0.8997], ["H", "2a", 0.1023, 0.2374, 0.7821], ["H", "2a", 0.0986, 0.5971, 0.6322], ["H", "2a", 0.1098, 0.8021, 0.4294], ["H", "2a", 0.1377, 0.579, 0.9997], ["H", "2a", 0.199, 0.6136, 0.8774], ["H", "2a", 0.2317, 0.0137, 0.5033], ["H", "2a", 0.2524, 0.8567, 0.3826], ["H", "2a", 0.3017, 0.4941, 0.4867], ["H", "2a", 0.3103, 1.0007, 0.8402], ["H", "2a", 0.3543, 0.0255, 0.0647], ["H", "2a", 0.3624, 0.5696, 0.3002], ["H", "2a", 0.3679, 0.6595, 0.6249], ["H", "2a", 0.427, 0.6613, 0.9537], ["H", "2a", 0.4734, 0.6196, 0.5343], ["B", "2a", 0.2161, 0.1907, 0.2082], ["O", "2a", 0.132, 0.0251, 0.1394], ["O", "2a", 0.1827, 0.2601, 0.3058], ["O", "2a", 0.2814, 0.3209, 0.6961], ["O", "2a", 0.466, 0.3567, 0.6378]], "relaxed_in": "r²SCAN+rVV10", "starting_structure": "a measured one from the Crystallography Open Database"}, "values": {"sites": {"C1": {"Vzz_1e21_V_per_m2": 4.2, "asymmetry": 0.12}, "C2": {"Vzz_1e21_V_per_m2": 0.8, "asymmetry": 0.21}, "C3": {"Vzz_1e21_V_per_m2": 0.78, "asymmetry": 0.12}, "C4": {"Vzz_1e21_V_per_m2": 4.18, "asymmetry": 0.09}, "C5": {"Vzz_1e21_V_per_m2": 0.58, "asymmetry": 0.27}, "C6": {"Vzz_1e21_V_per_m2": 0.52, "asymmetry": 0.37}, "C7": {"Vzz_1e21_V_per_m2": 3.52, "asymmetry": 0.45}, "C8": {"Vzz_1e21_V_per_m2": 5.06, "asymmetry": 0.02}, "C9": {"Vzz_1e21_V_per_m2": -3.38, "asymmetry": 0.93}, "C10": {"Vzz_1e21_V_per_m2": 3.61, "asymmetry": 0.1}, "C11": {"Vzz_1e21_V_per_m2": 3.59, "asymmetry": 0.12}, "C12": {"Vzz_1e21_V_per_m2": 3.45, "asymmetry": 0.1}, "C13": {"Vzz_1e21_V_per_m2": 2.15, "asymmetry": 0.75}, "C14": {"Vzz_1e21_V_per_m2": 3.06, "asymmetry": 0.07}, "H1": {"Vzz_1e21_V_per_m2": 2.76, "asymmetry": 0.04, "isotope": "2H", "quadrupole_coupling_size_MHz": 0.191, "highest_NQR_line_MHz": 0.145}, "H2": {"Vzz_1e21_V_per_m2": 2.79, "asymmetry": 0.03, "isotope": "2H", "quadrupole_coupling_size_MHz": 0.193, "highest_NQR_line_MHz": 0.146}, "H3": {"Vzz_1e21_V_per_m2": 2.75, "asymmetry": 0.04, "isotope": "2H", "quadrupole_coupling_size_MHz": 0.19, "highest_NQR_line_MHz": 0.144}, "H4": {"Vzz_1e21_V_per_m2": 2.84, "asymmetry": 0.03, "isotope": "2H", "quadrupole_coupling_size_MHz": 0.196, "highest_NQR_line_MHz": 0.149}, "H5": {"Vzz_1e21_V_per_m2": 2.79, "asymmetry": 0.03, "isotope": "2H", "quadrupole_coupling_size_MHz": 0.193, "highest_NQR_line_MHz": 0.146}, "H6": {"Vzz_1e21_V_per_m2": 2.71, "asymmetry": 0.03, "isotope": "2H", "quadrupole_coupling_size_MHz": 0.187, "highest_NQR_line_MHz": 0.142}, "H7": {"Vzz_1e21_V_per_m2": 2.7, "asymmetry": 0.03, "isotope": "2H", "quadrupole_coupling_size_MHz": 0.187, "highest_NQR_line_MHz": 0.142}, "H8": {"Vzz_1e21_V_per_m2": 2.81, "asymmetry": 0.02, "isotope": "2H", "quadrupole_coupling_size_MHz": 0.194, "highest_NQR_line_MHz": 0.147}, "H9": {"Vzz_1e21_V_per_m2": 2.81, "asymmetry": 0.03, "isotope": "2H", "quadrupole_coupling_size_MHz": 0.194, "highest_NQR_line_MHz": 0.147}, "H10": {"Vzz_1e21_V_per_m2": 2.81, "asymmetry": 0.03, "isotope": "2H", "quadrupole_coupling_size_MHz": 0.194, "highest_NQR_line_MHz": 0.147}, "H11": {"Vzz_1e21_V_per_m2": 2.83, "asymmetry": 0.03, "isotope": "2H", "quadrupole_coupling_size_MHz": 0.196, "highest_NQR_line_MHz": 0.148}, "H12": {"Vzz_1e21_V_per_m2": 2.78, "asymmetry": 0.03, "isotope": "2H", "quadrupole_coupling_size_MHz": 0.192, "highest_NQR_line_MHz": 0.146}, "H13": {"Vzz_1e21_V_per_m2": 2.66, "asymmetry": 0.1, "isotope": "2H", "quadrupole_coupling_size_MHz": 0.184, "highest_NQR_line_MHz": 0.143}, "H14": {"Vzz_1e21_V_per_m2": 2.86, "asymmetry": 0.04, "isotope": "2H", "quadrupole_coupling_size_MHz": 0.198, "highest_NQR_line_MHz": 0.15}, "H15": {"Vzz_1e21_V_per_m2": 2.84, "asymmetry": 0.04, "isotope": "2H", "quadrupole_coupling_size_MHz": 0.197, "highest_NQR_line_MHz": 0.15}, "H16": {"Vzz_1e21_V_per_m2": 2.89, "asymmetry": 0.04, "isotope": "2H", "quadrupole_coupling_size_MHz": 0.199, "highest_NQR_line_MHz": 0.152}, "H17": {"Vzz_1e21_V_per_m2": 2.75, "asymmetry": 0.1, "isotope": "2H", "quadrupole_coupling_size_MHz": 0.19, "highest_NQR_line_MHz": 0.147}, "H18": {"Vzz_1e21_V_per_m2": 2.87, "asymmetry": 0.06, "isotope": "2H", "quadrupole_coupling_size_MHz": 0.199, "highest_NQR_line_MHz": 0.152}, "H19": {"Vzz_1e21_V_per_m2": 2.76, "asymmetry": 0.09, "isotope": "2H", "quadrupole_coupling_size_MHz": 0.191, "highest_NQR_line_MHz": 0.148}, "B": {"Vzz_1e21_V_per_m2": 2.94, "asymmetry": 0.49, "Vzz_axis": "at 87° to its shortest bond (to O)", "isotope": "11B", "quadrupole_coupling_size_MHz": 2.89, "highest_NQR_line_MHz": 1.5}, "O1": {"Vzz_1e21_V_per_m2": 13.2, "asymmetry": 0.21, "isotope": "17O", "quadrupole_coupling_size_MHz": 8.2, "highest_NQR_line_MHz": 2.44}, "O2": {"Vzz_1e21_V_per_m2": 13.3, "asymmetry": 0.27, "isotope": "17O", "quadrupole_coupling_size_MHz": 8.22, "highest_NQR_line_MHz": 2.43}, "O3": {"Vzz_1e21_V_per_m2": -14.8, "asymmetry": 0.01, "isotope": "17O", "quadrupole_coupling_size_MHz": 9.18, "highest_NQR_line_MHz": 2.75}, "O4": {"Vzz_1e21_V_per_m2": 15.4, "asymmetry": 0.37, "isotope": "17O", "quadrupole_coupling_size_MHz": 9.55, "highest_NQR_line_MHz": 2.79}}}, "ground_state": {"method": "r²SCAN+rVV10", "program": "dft", "energy_above_hull_meV_per_atom": 155, "magnetic_order": "none"}, "notes_on_the_results": {"notes": ["By Löwdin's projections, B's p orbital along the axis of Vzz holds 0.50 electrons, and the two across it 0.66 each on average. These counts move charge from anions to cations, so they compare only between sites with like neighbours, and to about 0.03 electron. In our tests an imbalance of under 0.2 electron followed the gradient poorly.", "Where the asymmetry is near 1, Vzz's sign and axis say little."]}, "run_times": {"this_property": ["r²SCAN+rVV10 single point with electric field gradients (76 atoms, 60 k-points): 28 s on 16 vCPUs (Intel Xeon).", "r²SCAN+rVV10 single point (76 atoms, 60 k-points): 58 s on 16 vCPUs (Intel Xeon).", "Together these used 23 vCPU-minutes."]}}